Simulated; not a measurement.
{"formula": "Ti3Sn2O10", "space_group": "Cmm2", "property": "electric field gradients and quadrupole couplings", "method": {"name": "r²SCAN", "program": "dft", "known_error": "In our tests on 74 crystals, 83 quadrupole couplings of various elements lay typically 10% from the measured ones, and within 25% four times in five, though small ones can be far off."}, "notes": ["The gradients are for atoms at rest. Vzz is the tensor's principal value of largest size. A coupling is the size of eQVzz/h, for the isotope's tabulated quadrupole moment Q (Stone, IAEA, INDC(NDS)-0833, 2021). A site's number counts its element's sites in the structure's order.", "Spin–orbit coupling is left out, which can move the gradients at and beside Sn. In our tests it moved some heavy elements' by next to nothing, and Bi's in Bi₂Se₃ by over half.", "The remaining notes are on the crystal's structure and ground state.", "The gap in r²SCAN is typically 20 to 30% too narrow, by our tests."], "caution": "Some of these results are doubtful; see the notes after them.", "values": {"sites": {"Ti1": {"Vzz_1e21_V_per_m2": -2.2, "asymmetry": 0.51, "Vzz_axis": "along c", "isotope": "49Ti", "quadrupole_coupling_size_MHz": 13.1, "highest_NQR_line_MHz": 2.74}, "Ti2": {"Vzz_1e21_V_per_m2": 1.89, "asymmetry": 0.97, "Vzz_axis": "along b", "isotope": "49Ti", "quadrupole_coupling_size_MHz": 11.3, "highest_NQR_line_MHz": 2.17}, "Ti3": {"Vzz_1e21_V_per_m2": 3.02, "asymmetry": 0.09, "Vzz_axis": "along b", "isotope": "49Ti", "quadrupole_coupling_size_MHz": 18.0, "highest_NQR_line_MHz": 3.86}, "Ti4": {"Vzz_1e21_V_per_m2": -1.79, "asymmetry": 0.96, "Vzz_axis": "along c", "isotope": "49Ti", "quadrupole_coupling_size_MHz": 10.7, "highest_NQR_line_MHz": 2.06}, "Ti5": {"Vzz_1e21_V_per_m2": 3.44, "asymmetry": 0.58, "Vzz_axis": "along b (towards a neighbouring O)", "isotope": "49Ti", "quadrupole_coupling_size_MHz": 20.6, "highest_NQR_line_MHz": 4.25}, "Ti6": {"Vzz_1e21_V_per_m2": -1.86, "asymmetry": 0.75, "Vzz_axis": "along c", "isotope": "49Ti", "quadrupole_coupling_size_MHz": 11.1, "highest_NQR_line_MHz": 2.24}, "Sn1": {"Vzz_1e21_V_per_m2": 6.12, "asymmetry": 0.03}, "Sn2": {"Vzz_1e21_V_per_m2": -4.59, "asymmetry": 0.05}, "Sn3": {"Vzz_1e21_V_per_m2": -4.47, "asymmetry": 0.12}, "Sn4": {"Vzz_1e21_V_per_m2": 6.49, "asymmetry": 0.35}, "O1": {"Vzz_1e21_V_per_m2": -7.81, "asymmetry": 0.24, "isotope": "17O", "quadrupole_coupling_size_MHz": 4.83, "highest_NQR_line_MHz": 1.43}, "O2": {"Vzz_1e21_V_per_m2": 4.85, "asymmetry": 0.99, "isotope": "17O", "quadrupole_coupling_size_MHz": 3.01, "highest_NQR_line_MHz": 0.797}, "O3": {"Vzz_1e21_V_per_m2": -5.43, "asymmetry": 0.91, "isotope": "17O", "quadrupole_coupling_size_MHz": 3.36, "highest_NQR_line_MHz": 0.903}, "O4": {"Vzz_1e21_V_per_m2": -4.6, "asymmetry": 0.98, "isotope": "17O", "quadrupole_coupling_size_MHz": 2.85, "highest_NQR_line_MHz": 0.755}, "O5": {"Vzz_1e21_V_per_m2": -7.03, "asymmetry": 0.69, "isotope": "17O", "quadrupole_coupling_size_MHz": 4.35, "highest_NQR_line_MHz": 1.21}, "O6": {"Vzz_1e21_V_per_m2": 5.3, "asymmetry": 0.8, "isotope": "17O", "quadrupole_coupling_size_MHz": 3.28, "highest_NQR_line_MHz": 0.897}, "O7": {"Vzz_1e21_V_per_m2": 5.45, "asymmetry": 0.77, "isotope": "17O", "quadrupole_coupling_size_MHz": 3.37, "highest_NQR_line_MHz": 0.927}, "O8": {"Vzz_1e21_V_per_m2": -7.53, "asymmetry": 0.63, "isotope": "17O", "quadrupole_coupling_size_MHz": 4.66, "highest_NQR_line_MHz": 1.31}, "O9": {"Vzz_1e21_V_per_m2": -3.64, "asymmetry": 0.65, "isotope": "17O", "quadrupole_coupling_size_MHz": 2.25, "highest_NQR_line_MHz": 0.631}, "O10": {"Vzz_1e21_V_per_m2": -5.51, "asymmetry": 0.81, "isotope": "17O", "quadrupole_coupling_size_MHz": 3.41, "highest_NQR_line_MHz": 0.931}}}, "structure": {"cell": {"a": 6.591, "b": 6.597, "c": 15.296}, "sites": [["Ti", "2a", 0, 0, 0], ["Ti", "2a", 0, 0, 0.192], ["Ti", "2a", 0, 0, 0.3916], ["Ti", "2a", 0, 0, 0.591], ["Ti", "2b", 0, 0.5, 0.0917], ["Ti", "2b", 0, 0.5, 0.6894], ["Sn", "2a", 0, 0, 0.791], ["Sn", "2b", 0, 0.5, 0.2893], ["Sn", "2b", 0, 0.5, 0.4926], ["Sn", "2b", 0, 0.5, 0.8946], ["O", "4d", 0.297, 0, 0.3909], ["O", "4d", 0.2999, 0, 0.1869], ["O", "4d", 0.2999, 0, 0.5951], ["O", "4d", 0.3011, 0, 0.9993], ["O", "4d", 0.3088, 0, 0.7879], ["O", "4e", 0, 0.1876, 0.2906], ["O", "4e", 0, 0.1877, 0.4907], ["O", "4e", 0, 0.1913, 0.8978], ["O", "4e", 0, 0.1941, 0.0935], ["O", "4e", 0, 0.1994, 0.6858]], "relaxed_in": "r²SCAN", "starting_structure": "a calculated one from the Materials Project"}, "ground_state": {"method": "r²SCAN", "program": "dft", "energy_above_hull_meV_per_atom": 36, "magnetic_order": "none"}, "notes_on_the_results": {"notes": ["Where the asymmetry is near 1, Vzz's sign and axis say little."]}, "run_times": {"this_property": ["r²SCAN single point with electric field gradients (30 atoms, 120 k-points): 15 s on 16 vCPUs (AMD EPYC)."]}}